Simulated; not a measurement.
{"title": "Selective deposition: a molecule's loss from a full layer of SiMe₂(NMe₂)₂ [bis(dimethylamino)dimethylsilane] on wurtzite CoO(0001) with 5.7 bridging OH per nm² (a model of cobalt's native oxide), by heat", "notation": "A star marks what is bound to the surface. Where an atom or a bond is called the face's, it may be the layer's.", "scope": "Only a few sorts of loss were searched, and “the by-product” is whatever leaves the layer. The molecule's going back as it came isn't among them. A step that takes a proton of the face's was tried only for a molecule with one nearby. No other isomer of what leaves was searched.", "series": [{"series": "Selective deposition: a molecule's loss from a layer of SiMe₂(NMe₂)₂ [bis(dimethylamino)dimethylsilane] on each surface, by heat", "what_changes": "the surface"}, {"series": "Selective deposition: a molecule's loss from a layer of each inhibitor on wurtzite CoO(0001) with 5.7 bridging OH per nm² (a model of cobalt's native oxide), by heat", "what_changes": "the inhibitor"}], "method": {"slab": "The slab was cut from the bulk crystal, with 3 bilayers, an OH across each pair of top Co, and H on half of its back's O, so that every Co is Co(II) with four bonds. The whole slab was relaxed, and its lowest bilayer then held. An anneal with a learned potential moved half of the OH to other pairs, which r²SCAN+rVV10 found lower. Its moments are opposed, in the lowest collinear order that a search found, and its lattice is kept hexagonal. It carries a layer of SiC₄H₁₂N from SiMe₂(NMe₂)₂, held by Si–O bonds, in place of some of the face's H (SiMe₂(NMe₂)₂ + H* → SiC₄H₁₂N* + C₂H₇N), with 4 in the cell, or 2.8 per nm². Learned potentials proposed that packing, and it's full by our own criterion. For each sort of loss up to three molecules were tried, from the half that the potential finds better held (or the nearest pairs, for a disulfide), and the easiest is given. A weaker one may go sooner, and the last ones later. For this record DFT relaxed all but the 40 held atoms of the slab's 188 (Co₄₈Si₄C₁₆H₆₀N₄O₅₆), in a periodic cell of 12.74 by 12.74 Å at 120° (1.40 nm²) that is 27.5 Å high.", "dft": "Plane-wave PAW DFT in our DFT code, with a cutoff of 540 eV (around which the plane waves fade out), the Γ point alone, Gaussian smearing of 0.01 eV and a dipole correction. Each gas is one molecule in a box, at the same cutoff. Structures were converged on r²SCAN+rVV10's own forces, to 0.03 eV/Å unless a doubt says otherwise, by our optimiser, in which a learned potential only chooses the next point. Each energy is then a single point with a search for lower electronic states, magnetic ones included. That search keeps the slab's magnetic order. The values in HSE06-D3(BJ), optB88-vdW and rev-vdW-DF2 are such single points on r²SCAN+rVV10's structures, and not those methods' own minima or saddles. ωB97M-V was run only where r²SCAN+rVV10 gives the slab a gap of over 1.2 eV in all the states concerned.", "search_for_reactions": "The sorts of reaction were chosen by rule, from the molecule's groups and the face's sites. Each was searched with the potential PET-MAD (PET-MAD-S 1.6, learned from r²SCAN without spin), with D3(BJ) added, from many conformers at a few sites of each kind, by climbing from half-made bonds and by driving them. DFT followed the likeliest paths of the likeliest sorts, going by their tops and by how firmly their products are held. A product is its own path's, and a lower one may lie at another site. A saddle has a negative curvature in DFT, and was followed down on both sides. No barrier was searched for between the layer and a path's own start. A lower path, or another reaction altogether, may exist.", "warnings": "The optimiser's points go through the program's interface for dynamics, which can warn of a trajectory's energy whenever the search jumps to an unrelated structure. A real change of electronic state at a given structure shows against its single point, and is then listed as a doubt.", "states": "All of these are r²SCAN+rVV10's, unless a key names another method. An atom's number is its place in the cell, and a bonded neighbour is any atom within about 1.3 times the sum of the covalent radii, which at a saddle can be a mere contact. Energies count from the surface before the step, with any arriving gas far away. An imaginary wavenumber is from DFT's curvature along a direction that the optimiser's model gave, so its size is a lower limit. Atoms' moments are Hirshfeld's. A slab's gap and edges are those of the whole thin slab at its k-points, surface states and underside included, so they aren't the material's own. Where a molecule has no bound empty level, its LUMO is a state of its box. The dipole is the whole cell's, and is positive where its positive end is on top. Lists of vibrations hold the other atoms still, and so can give a smaller imaginary one. Positions are those of the molecule and the atoms that hold it, with the vacuum along +z."}, "known_errors": ["This method's transition states missed our check against measurements: r²SCAN+rVV10 put 18 of 19, mostly of small molecules on silicon and metals, lower against the gas than experiments do, and was off by 0.38 eV on average (76% of their mean size, or 3.7 decades in a rate at 250 °C), and rev-vdW-DF2 by 0.30 eV (59%). A second check judged r²SCAN+rVV10's mean errors by pass marks that we fixed beforehand. Its measurements are mostly of small molecules, and its desorptions mostly of weakly bound ones, near 200 K. The 55 free-energy barriers to desorption from metals were 22% off, mostly too high, which passes, but is no better than guessing one value for all (rev-vdW-DF2 was 30% off, mostly too low, and misses). Without Au and Ag r²SCAN+rVV10's error is 32%, which would miss. The 31 on bare oxides and graphite were 18% off, which passes (rev-vdW-DF2 was 29% off, and misses). The 20 prefactors of desorption were 1.5 decades off, mostly too high, which only just passes, but is no better than guessing one value for all. The 16 free-energy barriers to a first reaction on metals were 26% off, mostly too low, which misses (rev-vdW-DF2 was 26% off, mostly too low, and misses). The 14 free-energy barriers to a layer's decomposition on metals were 51% off, mostly too high, which misses, and is no better than guessing one value for all (rev-vdW-DF2 was 50% off, and misses). The worst was four times too high, in a perfect layer that left its fragments no free site, and 3 more layers gave no value. The 10 chances that a precursor reacts at a collision were 4.2 decades off, too high in 8, which misses, and is no better than guessing one value for all (rev-vdW-DF2 was 4.0 decades off, too high in 8, and misses). About half of those references are our estimates from the dose that saturates a face, whereas the calculation is for its best site. The 12 chances that H₂ or CH₄ reacts at a collision with a metal were 1.6 decades off, too high in 12, which passes (rev-vdW-DF2 was 1.0 decades off, too high in 10, and passes). The 43 full layers' densities were 27% off, which misses. On metals the outcome was right for 42 of 43 molecules that react on heating, and 18 of 27 that leave whole, which misses. Another 5 of its slowest cases hadn't ended. No rate was checked for a precursor of Mo, Ru or Hf, on a native oxide, or for any precursor on a layer.", "Four cases with cobalt's spin, three of them on its oxide, were repeated in VASP as r²SCAN+rVV10 single points. Of their 14 energies, 12 agree within 0.03 eV (by 1% of their mean size, on average). The other two are 0.4 and 1.1 eV higher in VASP (32% and 24%), which kept another spin in the first, and probably another electronic state in the second. Two repeats on the metal didn't finish.", "Outside the rates, energies are electronic ones, extrapolated to no smearing, with no zero-point, thermal or entropy terms and no spin–orbit coupling. They hold for this slab and coverage, and the slab's size wasn't varied for this case.", "The layer is one small, perfect patch, and its neighbours' rearranging adds noise to every energy. A molecule beside a gap, a step or an earlier loss may go much sooner. One that has made further bonds to the face or to its neighbours, which this layer leaves out, may go much later.", "These are calculated steps on ideal slabs, and no forecast of whether or where a film grows, even where the methods agree. A rule that we built on such steps called 22 of 50 published cases of selective deposition rightly (44%), where always saying “no selectivity” gets 25.", "On the cobalt oxide, rev-vdW-DF2 and optB88-vdW nearly close the slab's gap (to 0.1 and 0.2 eV, against 0.9 in r²SCAN+rVV10 and 2.6 in HSE06-D3(BJ)), so their values there deserve less trust. For two layers' loss by heat they put the products 0.4 to 1.1 eV (18 to 36%) below r²SCAN+rVV10's, where HSE06-D3(BJ) put them 0.3 eV above."], "doubts": ["A real native oxide is disordered, has the metal beneath it, and is closer to Co(OH)₂ and rock-salt CoO, whose Co has six bonds. Wurtzite stands in for those because a rock-salt slab had several orbital states within about 0.1 eV, between which repeated runs differed. No Hubbard U is applied to Co."], "reactions": [{"sort": "leaving with a proton of the face's", "equation": "C₄H₁₂NOSi* + H* → C₄H₁₃NOSi", "reacting_bonds": {"where_the_path's_search_began": "with the proton of an OH bonded to three Co, for the second molecule that was tried", "bonds_to_form": ["H110–O108"], "bonds_to_break": ["O109–H110"], "bonds_free_to_break_or_stay": ["O108–Co83", "O108–Co88"]}, "outcome": "One saddle was found on the path.", "doubts": ["Some of these results are doubtful; see the notes after them."], "values": [{"quantity": "energy of the highest saddle, from the surface before it", "eV": {"r²SCAN+rVV10": 1.77, "HSE06-D3(BJ)": 2.01, "optB88-vdW": 1.3, "rev-vdW-DF2": 1.21}, "agreement": "The slab's 4 methods with dispersion agree on the sign, and span 0.80 eV, or 45% of r²SCAN+rVV10's value."}, {"quantity": "reaction energy with all the products on the surface, from the surface before it", "eV": {"r²SCAN+rVV10": 1.22, "HSE06-D3(BJ)": 1.41, "optB88-vdW": 0.78, "rev-vdW-DF2": 0.69}, "agreement": "The slab's 4 methods with dispersion agree on the sign, and span 0.72 eV, or 59% of r²SCAN+rVV10's value."}, {"quantity": "reaction energy with the by-product in the gas, from the surface before it", "eV": {"r²SCAN+rVV10": 2.45, "HSE06-D3(BJ)": 2.67, "optB88-vdW": 1.91, "rev-vdW-DF2": 1.44}, "agreement": "The slab's 4 methods with dispersion agree on the sign, and span 1.23 eV, or 50% of r²SCAN+rVV10's value."}, {"quantity": "desorption energy of the by-product, which includes the surface's relaxation afterwards, with no barrier searched for", "eV": {"r²SCAN+rVV10": 1.23, "HSE06-D3(BJ)": 1.26, "optB88-vdW": 1.12, "rev-vdW-DF2": 0.76}, "agreement": "The slab's 4 methods with dispersion agree on the sign, and span 0.50 eV, or 41% of r²SCAN+rVV10's value."}], "states": [{"state": "the path's start", "is": "a minimum", "energy_eV": 0.0, "lengths_Å": {"H110–O108": 2.93, "O109–H110": 0.98, "O108–Co83": 2.1, "O108–Co88": 2.17}}, {"state": "the saddle", "is": "a saddle", "energy_eV": 1.77, "lengths_Å": {"H110–O108": 0.97, "O109–H110": 2.72, "O108–Co83": 2.14, "O108–Co88": 2.93}, "angles_deg": {"O109–H110–O108": 100, "Co83–O108–H110": 109, "Co88–O108–H110": 41}, "imaginary_wavenumber_per_cm": 365, "bonded_neighbours_Å": {"Co83": "O68 1.90, O67 1.90, O79 1.93, O108 2.14", "Co88": "O109 1.93, O69 1.95, O68 1.99, O72 2.04", "O108": "H110 0.97, Si171 1.68, Co83 2.14", "O109": "Co85 1.93, Co88 1.93, Co84 1.94", "H110": "O108 0.97"}, "bader_charges_e": {"Co83": 1.26, "Co88": 1.23, "O108": -1.43, "O109": -1.18, "H110": 0.57}, "moments_muB": {"cell": 0.0, "Co93": 2.6, "Co96": -2.6, "Co94": -2.59, "Co95": 2.59}, "gap_eV": {"r²SCAN+rVV10": 0.95, "HSE06-D3(BJ)": 2.58}, "dipole_e_Å": -0.05, "other_bonds_since_the_reactants": "Co86–O106 parted"}, {"state": "the path's end", "is": "a minimum", "energy_eV": 1.22, "lengths_Å": {"H110–O108": 1.04, "O109–H110": 4.3, "O108–Co83": 2.11, "O108–Co88": 2.94}, "bonded_neighbours_Å": {"Co83": "O68 1.89, O79 1.92, O67 1.92, O108 2.11", "Co88": "O109 1.93, O69 1.98, O68 2.01, O72 2.05", "O108": "H110 1.04, Si171 1.67, Co83 2.11", "O109": "Co85 1.92, Co84 1.93, Co88 1.93", "H110": "O108 1.04"}, "bader_charges_e": {"Co83": 1.25, "Co88": 1.28, "O108": -1.5, "O109": -1.17, "H110": 0.64}, "moments_muB": {"cell": 0.0, "Co93": 2.6, "Co95": 2.6, "Co96": -2.6, "Co94": -2.59}, "gap_eV": {"r²SCAN+rVV10": 0.92, "HSE06-D3(BJ)": 2.52}, "dipole_e_Å": -0.09, "other_bonds_since_the_reactants": "Co86–O106 parted"}, {"state": "the surface after the step", "is": "a minimum", "bonded_neighbours_Å": {"Co83": "O79 1.83, O68 1.84, O67 1.86", "Co88": "O109 1.93, O69 1.97, O68 2.01, O72 2.03", "O109": "Co88 1.93, Co85 1.93, Co84 1.93"}, "bader_charges_e": {"Co83": 1.13, "Co88": 1.26, "O109": -1.18}, "moments_muB": {"cell": 0.0, "Co95": 2.62, "Co93": 2.61, "Co96": -2.61, "Co94": -2.58}, "gap_eV": {"r²SCAN+rVV10": 0.98, "HSE06-D3(BJ)": 2.59}, "band_edges_from_the_vacuum_eV": {"r²SCAN+rVV10": {"highest_filled": -3.58, "lowest_empty": -2.6}, "HSE06-D3(BJ)": {"highest_filled": -4.51, "lowest_empty": -1.92}}, "dipole_e_Å": -0.21, "other_bonds_since_the_reactants": "Co86–O106 parted"}, {"state": "the leaving gas", "is": "a molecule of SiC₄H₁₃NO", "lengths_Å": {"H110–O108": 0.96}, "bonded_neighbours_Å": {"O108": "H110 0.96, Si171 1.65", "H110": "O108 0.96"}, "bader_charges_e": {"O108": -1.43, "H110": 0.58}, "homo_lumo_gap_eV": {"r²SCAN+rVV10": 4.88, "HSE06-D3(BJ)": 5.26}}], "vibrations_at_its_top": {"method": "r²SCAN+rVV10, harmonic, with imaginary wavenumbers written as negative", "moving_atoms": "C4H13NO2Si", "zero_point_energy_less_the_reactants_eV": -0.04, "wavenumbers_per_cm": [3598, 3123, 3111, 3084, 3079, 3068, 3060, 3019, 3011, 3009, 3000, 2917, 2913, 1509, 1487, 1472, 1465, 1454, 1446, 1441, 1438, 1433, 1425, 1296, 1269, 1263, 1185, 1157, 1111, 1086, 1026, 995, 858, 842, 798, 778, 739, 711, 696, 616, 452, 431, 422, 394, 370, 340, 302, 289, 279, 247, 230, 226, 212, 210, 159, 126, 116, 105, 90, 81, 65, 55, -372]}, "positions_Å": {"the saddle": "O67 -1.69 6.54 12.04; O68 -3.23 9.12 12.02; O69 -1.40 12.04 12.17; O72 -0.08 9.14 12.50; O79 -4.87 6.41 12.45; Co83 -3.24 7.38 12.77; Co84 -4.63 10.27 12.86; Co85 -3.20 12.69 12.92; Co88 -1.77 10.23 12.80; O108 -2.60 8.14 14.67; O109 -3.17 11.02 13.88; H110 -1.85 8.74 14.53; Si171 -3.21 8.12 16.23; C172 -2.24 6.81 17.13; H173 -1.21 7.19 17.22; H174 -2.61 6.61 18.14; H175 -2.17 5.88 16.58; C176 -5.01 7.84 15.98; H177 -5.57 7.80 16.91; H178 -5.24 6.93 15.42; H179 -5.39 8.69 15.40; C180 -3.47 9.76 18.35; N181 -2.97 9.64 16.99; C182 -1.75 10.40 16.80; H183 -4.40 9.20 18.47; H184 -3.68 10.80 18.59; H185 -2.75 9.38 19.10; H186 -1.51 10.48 15.74; H187 -0.89 9.98 17.35; H188 -1.90 11.42 17.16", "the surface after the step": "O67 -1.69 6.61 12.01; O68 -3.19 9.07 12.10; O69 -1.42 11.99 12.25; O72 -0.06 9.18 12.50; O79 -4.96 6.36 12.32; Co83 -3.37 7.27 12.44; Co84 -4.64 10.23 12.89; Co85 -3.22 12.66 12.98; Co88 -1.76 10.19 12.96; O109 -3.21 10.98 13.94"}, "notes_on_the_results": {"doubts": ["At the saddle none of the step's own bonds is clearly forming or breaking: each is either well beyond a bond's length or little changed by the unstable mode, in which H110 moves most. So it's either a very loose saddle or that of another motion on the way, such as a group's turning. Values that rest on it are this path's, and a better path may lie lower."]}}], "rates": {"about": "Rates are by transition-state theory, from each named method's energies on r²SCAN+rVV10's structures, with a value for each temperature. The spread is the range of the methods' logarithms. rev-vdW-DF2 and optB88-vdW are close kin, so their agreement shows little. Gases are ideal, with their translation, rigid rotation, symmetry number and spin. Calculated vibrations are r²SCAN+rVV10's harmonic ones, of the whole molecule and of the surface's light atoms that it engages. A small imaginary one counts as real, and any under 50 cm⁻¹ is raised to that. Every site is taken to cover 0.2 nm², to match the calculated one, to ignore its neighbours and to trap each molecule that strikes it while it's empty. Desorption follows from that by detailed balance. “At once” marks a constant over kT/h, about 10¹³ s⁻¹, where this theory fails and no spread is given. A reaction's rate is how fast an unreacted site is converted for good, if that were its only reaction. A layer's group that leaves as a molecule counts as lost only once it's in the gas. Tunnelling, other conformers and a weakly bound molecule's free gliding are left out, so the spread isn't the whole error. These are single steps on an ideal face, and not rates of growth.", "celsius": [150, 250, 350, 450], "reactions": [{"equation": "C₄H₁₂NOSi* + H* → C₄H₁₃NOSi", "vibrations": "calculated", "over_its_transition_state": {"log10_prefactor_per_second_at_250_C": 14.1, "arrhenius_activation_energy_eV_at_250_C": {"r²SCAN+rVV10": 1.78, "rev-vdW-DF2": 1.21, "optB88-vdW": 1.3, "HSE06-D3(BJ)": 2.01}, "log10_rate_constant_per_second": {"r²SCAN+rVV10": [-7.0, -3.0, -0.2, 1.8], "rev-vdW-DF2": [-0.3, 2.4, 4.3, 5.7], "optB88-vdW": [-1.4, 1.6, 3.6, 5.1], "HSE06-D3(BJ)": [-9.8, -5.3, -2.1, 0.1], "spread": [9.5, 7.7, 6.4, 5.6]}}, "log10_reverse_rate_constant_per_second": {"r²SCAN+rVV10": [7.0, 8.3, 9.2, 9.8], "rev-vdW-DF2": [7.3, 8.5, 9.4, 10.0], "optB88-vdW": [7.3, 8.6, 9.4, 10.1], "HSE06-D3(BJ)": [6.4, 7.8, 8.8, 9.5], "spread": [0.9, 0.8, 0.6, 0.6]}, "desorption_of_its_by_product": {"log10_prefactor_per_second_at_250_C": 19.9, "arrhenius_activation_energy_eV_at_250_C": {"r²SCAN+rVV10": 1.16, "optB88-vdW": 1.06, "HSE06-D3(BJ)": 1.2}, "log10_rate_constant_per_second": {"r²SCAN+rVV10": [6.0, 8.7, 10.4, 11.7], "rev-vdW-DF2": [11.6, "at once", "at once", "at once"], "optB88-vdW": [7.2, 9.6, 11.3, 12.4], "HSE06-D3(BJ)": [5.6, 8.3, 10.2, 11.5], "spread": [6.0, null, null, null]}}, "log10_rate_per_site_per_second": {"r²SCAN+rVV10": [-8.0, -3.1, -0.3, 1.8], "rev-vdW-DF2": [-0.3, 2.4, 4.3, 5.7], "optB88-vdW": [-1.8, 1.5, 3.6, 5.0], "HSE06-D3(BJ)": [-10.7, -5.4, -2.2, 0.1], "spread": [10.4, 7.8, 6.5, 5.6]}}]}, "run_times": ["r²SCAN+rVV10 relaxation in our DFT code, with the learned potential PET-MAD, given Zn for Co, choosing the steps, 2 runs (168 to 188 atoms): 1,188 to 1,269 s each on 16 vCPUs (Intel Xeon).", "r²SCAN+rVV10 single point in our DFT code, with a search for lower electronic states, 5 runs (168 to 188 atoms): 531 to 1,889 s each on 16 vCPUs (AMD EPYC, Intel Xeon).", "search for the step's paths with the learned potential PET-MAD and D3(BJ) (188 atoms): 2,504 s on 32 vCPUs (Intel Xeon).", "r²SCAN+rVV10 search for saddles and their ends in our DFT code, with the learned potential PET-MAD, given Zn for Co, choosing the steps (188 atoms): 27,772 s on 16 vCPUs (Intel Xeon).", "r²SCAN+rVV10 relaxation of a molecule in our DFT code, with the learned potential PET-MAD choosing the steps (20 atoms): 60 s on 8 vCPUs (Intel Xeon).", "r²SCAN+rVV10 single point of a molecule in our DFT code, with a search for lower electronic states (20 atoms): 70 s on 8 vCPUs (Intel Xeon).", "rev-vdW-DF2 single point of a molecule in our DFT code, with a search for lower electronic states (20 atoms): 45 s on 8 vCPUs (Intel Xeon).", "optB88-vdW single point of a molecule in our DFT code, with a search for lower electronic states (20 atoms): 51 s on 8 vCPUs (Intel Xeon).", "HSE06-D3(BJ) single point of a molecule in our DFT code, with a search for lower electronic states (20 atoms): 45 s on 16 vCPUs (Intel Xeon).", "rev-vdW-DF2 single point in our DFT code, with a search for lower electronic states (188 atoms): 265 s on 16 vCPUs (AMD EPYC).", "optB88-vdW single point in our DFT code, with a search for lower electronic states (188 atoms): 207 s on 16 vCPUs (AMD EPYC).", "HSE06-D3(BJ) single point in our DFT code, with a search for lower electronic states (188 atoms): 1,943 s on 16 vCPUs (AMD EPYC).", "rev-vdW-DF2 single points on 3 structures in our DFT code, with a search for lower electronic states (188 atoms): 661 s on 16 vCPUs (AMD EPYC).", "optB88-vdW single points on 3 structures in our DFT code, with a search for lower electronic states (188 atoms): 720 s on 16 vCPUs (AMD EPYC).", "HSE06-D3(BJ) single points on 3 structures in our DFT code, with a search for lower electronic states (188 atoms): 10,328 s on 16 vCPUs (AMD EPYC).", "r²SCAN+rVV10 force constants by finite differences in our DFT code, 9 runs (168 to 188 atoms): 1,026 to 7,297 s each on 16 vCPUs (AMD EPYC, Intel Xeon).", "r²SCAN+rVV10 force constants by finite differences in our DFT code (20 atoms): 1,238 s on 8 vCPUs (AMD EPYC)."]}